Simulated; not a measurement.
{"formula": "Zr4CN3", "space_group": "Pm-3m", "property": "vacancy", "of": {"defect": "N vacancy", "charge": 0}, "method": {"name": "r²SCAN supercell, relaxed in a fixed cell", "program": "dft", "known_error": "In 25 pure metals the vacancy's energy was 0.3 eV from the measured one on average and up to 1.1 eV off; no alloy or metallic compound was checked, and of magnetic compounds only two oxides, whose O vacancies were 0.3 and 0.9 eV too high."}, "notes": ["It is in a supercell of 72 atoms that repeats every 10.3 Å.", "In the compound the chemical potential of N is at most its element's, and wherever it is lower, the vacancy costs less by as much."], "structure": {"cell": {"a": 4.617}, "sites": [["Zr", "1a", 0, 0, 0], ["Zr", "3c", 0, 0.5, 0.5], ["C", "1b", 0.5, 0.5, 0.5], ["N", "3d", 0.5, 0, 0]], "relaxed_in": "r²SCAN", "starting_structure": "a calculated one from the Alexandria database"}, "values": {"formation_energy_with_its_atom_put_in_its_element_eV": 3.74, "the_same_with_no_atom_moved_eV": 4.01, "element_as": "N₂ molecules", "change_of_net_moment_muB": 0.0}, "ground_state": {"method": "r²SCAN", "program": "dft", "energy_above_hull_meV_per_atom": 5, "magnetic_order": "none"}, "notes_on_the_results": {"notes": ["Relaxing moves the nearest atoms: 6 Zr by 0.07 Å outwards.", "A learned potential (PET-OMat) gave DFT its first guess, and found no other low minimum by pushing the atoms around this vacancy."]}, "run_times": {"this_property": ["The learned potential PET-OMat, relaxations of a supercell with a vacancy (71 atoms, 1 defect position): 24 s on 16 vCPUs (AMD EPYC).", "r²SCAN relaxation in a fixed cell, 2 runs (3×3×3 k-mesh): 63 s (71 atoms, 5 steps) and 66 s (72 atoms, 4 steps) on 16 vCPUs (Intel Xeon).", "r²SCAN single point, 4 runs (71 atoms): from 56 s (3×3×3 k-mesh) to 4.0 min (162 k-points) on 16 vCPUs (Intel Xeon), summing to 8.0 min.", "r²SCAN single point, 2 runs (8 atoms): 12 s (1,458 k-points) and 25 s (243 k-points) on 4 vCPUs (Intel Xeon).", "Together these used 2.9 vCPU-hours.", "Its runs, timed or not, include those on the perfect crystal, but not any shared ones behind its element's energy."]}}